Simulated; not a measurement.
{"material": "amorphous Sn₀.₈Zr₀.₂O₂ on 4H-SiC", "family": "amorphous insulators on GaN and silicon carbide", "design": {"channel": "4H-SiC", "host": "Sn", "guest": "Zr", "share": 0.2, "nitrogen": 0}, "what": "one cell of amorphous Sn₀.₈Zr₀.₂O₂", "formula": "Sn28Zr7O70", "method": "Quenched from the melt with the learned potential PET-MAD, which also gave the vibrations, and relaxed with its cell in r²SCAN (our DFT code). The gap with vibrations is from one snapshot, so its difference from the gap at rest is noisy. A gap is at Γ. It passes over one filled level for every 20 anions, and up to as many empty ones that are spread over fewer than ten atoms. The optical permittivity is from r²SCAN in VASP.", "check_against_measurements": {"summary": "Barriers for holes were compared with 18 photoemission values from three groups, mostly of simple oxides on GaN. A change of insulator within one group's values was 0.63 eV off, against 1.03 eV for predicting no change, but among the metal oxides alone it was hardly better than predicting no change. Barriers for electrons failed the same check (1.6 eV off, no better than no change), and oxynitrides, the interface's own dipole and the other properties are unchecked.", "properties": {"barrier for holes": {"bar": "missed, with an error in a change of 0.63 eV, where 0.5 was allowed and predicting no change gives 1.03", "least_change_taken_as_resolved": "0.65 eV"}}, "failed": {"barrier for electrons": "an error in a change of 1.63 eV, against a bar of 0.50 and 1.60 for predicting no change"}}, "known_limit": "Against 12 measured cases on GaN and SiC, ten of this method's conduction edges were within about 0.8 eV, as often high as low. MgO's was about 3 eV too low, and that of an oxide of Al and Ti 1.5 eV too high. So a change in the barrier for electrons between insulators was no better than predicting none.", "caveats": ["By our own rule, a cell is partly crystallised if its cations' strongest Bragg peak is over half a perfect crystal's. Glassy ones have 0.15 to 0.4 of it, and some lie between.", "The hybrid's gaps of these glasses can miss those of real films by about 2 eV either way. Silica's is 9.9 eV against a measured 8.9 (Afanas'ev and Stesmans, 2000), and MgO's barriers on GaN are 2.3 eV for holes and 0.1 for electrons, against a measured 1.2 and 2.8 (Supardan and colleagues, 2019)."], "quench_ps": 14.7, "partly_crystallised": false, "density_g_cm3": 6.11, "optical_permittivity_zz": 4.197, "gap_ev": {"r2scan": 2.088, "hse06": 3.108, "dielectric_dependent_pbe0": 3.734, "dielectric_dependent_pbe0_with_vibrations": 3.357}, "cations": {"Sn": {"anions_around": 5.679, "median_bond_angstrom": 2.064}, "Zr": {"anions_around": 6.286, "median_bond_angstrom": 2.129}}, "largest_force_left_ev_angstrom": 0.039, "structure_from_learned_potential": {"lattice_angstrom": [[11.115, 0.0, 0.0], [0.0, 11.115, 0.0], [0.0, 0.0, 11.115]], "sites_fractional": [["O", 0.7096, 0.7937, 0.6312], ["Sn", 0.8539, 0.8124, 0.9581], ["Sn", 0.2338, 0.836, 0.2734], ["O", 0.765, 0.3327, 0.1879], ["Sn", 0.7468, 0.3498, 0.6863], ["Sn", 0.9928, 0.0493, 0.1595], ["O", 0.8272, 0.7668, 0.1325], ["O", 0.6964, 0.8261, 0.3777], ["O", 0.4126, 0.2416, 0.5599], ["O", 0.1254, 0.9777, 0.2946], ["O", 0.283, 0.2757, 0.1338], ["O", 0.6729, 0.4689, 0.5349], ["O", 0.9312, 0.1923, 0.0331], ["Zr", 0.44, 0.7711, 0.0716], ["O", 0.9785, 0.7602, 0.6142], ["Zr", 0.883, 0.3872, 0.0529], ["Sn", 0.9558, 0.6656, 0.2253], ["Sn", 0.8501, 0.1264, 0.3972], ["Sn", 0.6242, 0.5696, 0.9134], ["Sn", 0.5586, 0.9618, 0.343], ["O", 0.3236, 0.912, 0.1306], ["O", 0.412, 0.1005, 0.9713], ["O", 0.6342, 0.4727, 0.7573], ["O", 0.0705, 0.557, 0.3256], ["O", 0.515, 0.261, 0.7702], ["Sn", 0.5845, 0.1734, 0.9134], ["Sn", 0.0908, 0.836, 0.7398], ["O", 0.6933, 0.2178, 0.5833], ["O", 0.971, 0.5683, 0.0718], ["Zr", 0.7182, 0.4252, 0.3575], ["O", 0.1986, 0.9254, 0.854], ["O", 0.1638, 0.5524, 0.8404], ["O", 0.9486, 0.96, 0.0064], ["O", 0.3785, 0.4789, 0.7055], ["O", 0.3054, 0.1183, 0.7352], ["Sn", 0.8284, 0.8383, 0.5069], ["O", 0.9998, 0.1826, 0.2925], ["Sn", 0.4154, 0.6021, 0.3604], ["Sn", 0.5471, 0.1327, 0.6244], ["O", 0.4938, 0.8582, 0.9262], ["O", 0.1674, 0.3008, 0.6818], ["O", 0.9435, 0.745, 0.3918], ["O", 0.01, 0.7435, 0.887], ["Sn", 0.3799, 0.4031, 0.0501], ["Sn", 0.0608, 0.4368, 0.7368], ["O", 0.4955, 0.0868, 0.2125], ["O", 0.5353, 0.3051, 0.0479], ["O", 0.0513, 0.1433, 0.5302], ["O", 0.7207, 0.719, 0.8771], ["Sn", 0.5294, 0.5445, 0.6163], ["O", 0.7707, 0.9401, 0.857], ["O", 0.829, 0.3054, 0.42], ["O", 0.444, 0.5332, 0.9444], ["O", 0.7631, 0.2194, 0.8292], ["O", 0.6889, 0.1123, 0.041], ["Sn", 0.3308, 0.0942, 0.1403], ["O", 0.1041, 0.753, 0.1572], ["Sn", 0.8908, 0.087, 0.8787], ["Sn", 0.3319, 0.6216, 0.8077], ["O", 0.4338, 0.8819, 0.6979], ["O", 0.5135, 0.6679, 0.7664], ["O", 0.5375, 0.9954, 0.5173], ["Sn", 0.1245, 0.6402, 0.9998], ["O", 0.2885, 0.7171, 0.9593], ["O", 0.5623, 0.3207, 0.3166], ["O", 0.12, 0.5201, 0.5897], ["O", 0.2024, 0.3271, 0.3867], ["O", 0.8997, 0.4277, 0.6684], ["O", 0.2409, 0.7279, 0.6883], ["O", 0.0487, 0.35, 0.1415], ["Sn", 0.0669, 0.651, 0.4934], ["Zr", 0.3951, 0.3053, 0.3888], ["Sn", 0.17, 0.4297, 0.243], ["O", 0.3587, 0.4543, 0.2573], ["O", 0.221, 0.504, 0.0805], ["O", 0.186, 0.9397, 0.6038], ["O", 0.3154, 0.1342, 0.3314], ["O", 0.8371, 0.0105, 0.5303], ["O", 0.4517, 0.689, 0.5204], ["O", 0.7519, 0.4655, 0.9711], ["O", 0.2846, 0.3265, 0.9058], ["O", 0.216, 0.7355, 0.4335], ["O", 0.0067, 0.387, 0.9067], ["Sn", 0.1249, 0.1033, 0.6876], ["Sn", 0.6333, 0.2061, 0.1846], ["Sn", 0.1467, 0.1452, 0.3848], ["Zr", 0.3633, 0.9736, 0.8436], ["O", 0.4235, 0.465, 0.4784], ["O", 0.5566, 0.8454, 0.2007], ["O", 0.8056, 0.573, 0.2728], ["O", 0.3779, 0.8909, 0.3854], ["O", 0.5884, 0.6553, 0.0775], ["O", 0.9842, 0.9869, 0.7398], ["Sn", 0.6793, 0.711, 0.232], ["Sn", 0.3402, 0.3014, 0.7318], ["O", 0.679, 0.1068, 0.333], ["O", 0.1534, 0.0987, 0.0812], ["Sn", 0.3336, 0.8341, 0.5564], ["O", 0.3452, 0.695, 0.2253], ["Zr", 0.6177, 0.8471, 0.7695], ["Zr", 0.125, 0.2632, 0.9919], ["O", 0.5676, 0.0387, 0.781], ["O", 0.87, 0.9911, 0.2699], ["O", 0.5863, 0.583, 0.32], ["O", 0.0581, 0.1684, 0.8442]]}, "structure_after_r2scan": {"lattice_angstrom": [[11.01, 0.164, 0.053], [0.164, 11.273, -0.09], [0.053, -0.09, 11.133]], "sites_fractional": [["O", 0.7122, 0.7977, 0.6298], ["Sn", 0.8533, 0.816, 0.9632], ["Sn", 0.2328, 0.8373, 0.2763], ["O", 0.7633, 0.3301, 0.1853], ["Sn", 0.7452, 0.3436, 0.6835], ["Sn", 0.994, 0.0555, 0.1585], ["O", 0.8258, 0.7664, 0.1349], ["O", 0.6963, 0.827, 0.3762], ["O", 0.4142, 0.2453, 0.5587], ["O", 0.1221, 0.979, 0.2981], ["O", 0.2867, 0.2778, 0.133], ["O", 0.6704, 0.4627, 0.5321], ["O", 0.9322, 0.1953, 0.0334], ["Zr", 0.4375, 0.7749, 0.0708], ["O", 0.9818, 0.7654, 0.6145], ["Zr", 0.8829, 0.3911, 0.0546], ["Sn", 0.9559, 0.6644, 0.2271], ["Sn", 0.8448, 0.128, 0.3959], ["Sn", 0.6249, 0.5728, 0.9096], ["Sn", 0.5568, 0.9631, 0.3412], ["O", 0.3218, 0.915, 0.1346], ["O", 0.4126, 0.1001, 0.9703], ["O", 0.6331, 0.4685, 0.7567], ["O", 0.0724, 0.557, 0.327], ["O", 0.5149, 0.2582, 0.7697], ["Sn", 0.5863, 0.1707, 0.9118], ["Sn", 0.0909, 0.838, 0.7425], ["O", 0.6961, 0.2094, 0.584], ["O", 0.973, 0.5685, 0.0729], ["Zr", 0.7161, 0.4252, 0.3516], ["O", 0.2016, 0.9255, 0.8536], ["O", 0.1623, 0.5529, 0.8413], ["O", 0.9503, 0.9612, 0.008], ["O", 0.3771, 0.4776, 0.7049], ["O", 0.3085, 0.1191, 0.7307], ["Sn", 0.8285, 0.8415, 0.5053], ["O", 0.9988, 0.1833, 0.2959], ["Sn", 0.4098, 0.6022, 0.3612], ["Sn", 0.5469, 0.1307, 0.6242], ["O", 0.491, 0.8591, 0.9259], ["O", 0.1653, 0.3028, 0.6856], ["O", 0.9429, 0.7431, 0.393], ["O", 0.0113, 0.7465, 0.8898], ["Sn", 0.3811, 0.4013, 0.0445], ["Sn", 0.0575, 0.4395, 0.7394], ["O", 0.5, 0.0833, 0.2065], ["O", 0.5369, 0.3002, 0.0458], ["O", 0.0564, 0.1467, 0.5345], ["O", 0.7237, 0.7195, 0.8782], ["Sn", 0.5274, 0.5414, 0.6162], ["O", 0.7705, 0.9387, 0.86], ["O", 0.8236, 0.3049, 0.4194], ["O", 0.4459, 0.5278, 0.9418], ["O", 0.7624, 0.2154, 0.8276], ["O", 0.6933, 0.1088, 0.0378], ["Sn", 0.3332, 0.0953, 0.1404], ["O", 0.1035, 0.7513, 0.1614], ["Sn", 0.8907, 0.0864, 0.8827], ["Sn", 0.3313, 0.6204, 0.8089], ["O", 0.4381, 0.8805, 0.6968], ["O", 0.5143, 0.6655, 0.7672], ["O", 0.5342, 0.9972, 0.515], ["Sn", 0.1249, 0.6403, 0.0023], ["O", 0.2876, 0.7149, 0.9617], ["O", 0.56, 0.3222, 0.3112], ["O", 0.1109, 0.5197, 0.591], ["O", 0.2005, 0.3261, 0.3843], ["O", 0.8957, 0.4232, 0.6744], ["O", 0.2422, 0.7264, 0.6887], ["O", 0.0485, 0.3492, 0.1429], ["Sn", 0.0697, 0.6519, 0.4948], ["Zr", 0.3942, 0.3086, 0.3892], ["Sn", 0.1705, 0.4276, 0.2412], ["O", 0.3549, 0.4566, 0.2615], ["O", 0.2215, 0.5023, 0.08], ["O", 0.1871, 0.9381, 0.6065], ["O", 0.3178, 0.1342, 0.3299], ["O", 0.8466, 0.01, 0.5238], ["O", 0.4539, 0.6863, 0.5209], ["O", 0.7512, 0.4686, 0.9723], ["O", 0.2864, 0.3247, 0.9045], ["O", 0.2193, 0.7313, 0.4338], ["O", 0.0075, 0.3859, 0.9085], ["Sn", 0.1266, 0.1016, 0.6892], ["Sn", 0.6358, 0.2022, 0.1835], ["Sn", 0.1474, 0.1471, 0.3858], ["Zr", 0.3651, 0.9775, 0.8406], ["O", 0.4214, 0.4665, 0.4779], ["O", 0.5554, 0.8457, 0.2003], ["O", 0.806, 0.571, 0.2697], ["O", 0.3762, 0.8896, 0.3887], ["O", 0.5867, 0.658, 0.0749], ["O", 0.9834, 0.9901, 0.741], ["Sn", 0.676, 0.7093, 0.2315], ["Sn", 0.3393, 0.3026, 0.7293], ["O", 0.6708, 0.11, 0.3391], ["O", 0.156, 0.1028, 0.0843], ["Sn", 0.3363, 0.8316, 0.5587], ["O", 0.3479, 0.698, 0.225], ["Zr", 0.6209, 0.8462, 0.7725], ["Zr", 0.1271, 0.2626, 0.991], ["O", 0.5686, 0.0366, 0.7796], ["O", 0.861, 0.004, 0.2578], ["O", 0.5834, 0.5836, 0.317], ["O", 0.0621, 0.1648, 0.8477]]}, "run_times": ["r²SCAN and HSE06 on the channel's crystal in our DFT code (8 atoms): 8 s on 16 vCPUs (Intel Xeon).", "melt, quench and vibrations of the glass with PET-MAD, 6 runs (105 atoms): 1,659 to 2,196 s each on 4 vCPUs (AMD EPYC).", "r²SCAN relaxation of the glass in our DFT code, 6 runs (105 atoms): 96 to 334 s each on 16 vCPUs (AMD EPYC, Intel Xeon).", "levels of the glass in our DFT code, once with HSE06 and twice with dielectric-dependent PBE0, 6 runs (105 atoms): 301 to 720 s each on 16 vCPUs (AMD EPYC, Intel Xeon).", "melt and quench of the insulator on the channel with PET-MAD, 10 runs (285 atoms): 817 to 1,565 s each on 16 vCPUs (AMD EPYC, Intel Xeon).", "r²SCAN relaxation of the stack in our DFT code, 10 runs (381 atoms): 225 to 1,182 s each on 16 vCPUs (Intel Xeon)."]}